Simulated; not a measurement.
{"formula": "YAlTe3", "space_group": "Ama2", "property": "refractive index and optical absorption", "method": {"name": "r²SCAN+rVV10 by independent particles, moved to HSE06's gap, without excitons, local fields, phonons or spin–orbit coupling", "program": "dft", "known_error": "In our tests on 54 crystals with direct gaps over 1.2 eV, it missed the refractive index measured below the gap by 3% on average, while Abbe numbers were about a quarter too high, and absorption near the edge was often only half the measured."}, "notes": ["Local fields would lower the index and the absorption most for light polarised perpendicular to its layers. In our tests on four layered semiconductors, that index less the one within the layers was 0.2 to 0.6 too high, so a large birefringence may be half the real one, and a small one many times too small or of the wrong sign. If p, d or f levels of Te form a band edge, spin–orbit coupling mixes them, which can brighten a weak or forbidden transition, though not one that parity forbids, and can shrink the spread between polarisations.", "The onsets share the error of HSE06's gap. In our tests on 150 semiconductors to which it gave 1 to 4 eV, HSE06 missed the measured gap by 0.3 eV on average, and was up to about 1 eV too narrow in ionic ones.", "The remaining notes are on the crystal's structure and ground state.", "The gap in r²SCAN+rVV10 is typically 20 to 30% too narrow, by our tests.", "With spin–orbit coupling a gap in r²SCAN+rVV10 is usually too narrow, so it needn't be nearer the real one than the gap without."], "caution": "Some of these results are doubtful; see the notes after them.", "values": {"refractive_index_at_long_wavelengths": 2.65, "electronic_permittivity": 7.0, "refractive_index_at_589_nm": 3.09, "refractive_index_at_589_nm_by_polarisation": {"along a": 3.19, "along b": 2.88, "along c": 3.19}, "birefringence_at_long_wavelengths": 0.14, "birefringence_at_589_nm": 0.309, "abbe_number": null, "onset_of_direct_absorption_at_1_per_μm_eV": 2.08, "onset_above_band_gap_eV": 0.45, "onset_of_direct_absorption_at_10_per_μm_eV": 2.56, "direct_absorption_at_589_nm_per_μm": 1.3, "efficiency_of_an_ideal_solar_cell_0.5_μm_thick_by_direct_absorption_percent": 17.2}, "structure": {"cell": {"a": 4.271, "b": 23.837, "c": 7.096}, "sites": [["Y", "4b", 0.25, 0.1685, 0], ["Al", "4b", 0.25, 0.3772, 0.0767], ["Te", "4b", 0.25, 0.0705, 0.7181], ["Te", "4b", 0.25, 0.2771, 0.24], ["Te", "4b", 0.25, 0.393, 0.7169]], "relaxed_in": "r²SCAN+rVV10", "starting_structure": "a calculated one from the Alexandria database"}, "ground_state": {"method": "r²SCAN+rVV10", "program": "dft", "energy_above_hull_meV_per_atom": 38, "magnetic_order": "none"}, "notes_on_the_results": {"notes": ["Every transition is moved up by 0.33 eV, which makes the least direct gap 1.65 eV, as in HSE06. The band gap in HSE06 is 1.62 eV, and without phonons nothing is absorbed between the two.", "The transition across r²SCAN+rVV10's least direct gap, at Γ, is forbidden or nearly so: its Kane energy 2|p|²/m is under 0.01 eV. The first transition at that point whose mean Kane energy is 1 eV or more lies 0.65 eV higher.", "Direct absorption that is under 1 per μm, but can still matter in a thick piece, begins at the least direct gap of 1.65 eV.", "Some polarisation reaches 1 per μm at 1.96 eV, and at 2.17 eV all of them do, a spread of 0.21 eV. By axis, it is first reached at 1.96 eV along a, 2.17 eV along b and 2.15 eV along c.", "Up to 9 eV, the mean ε₂, smoothed, has peaks of 9.4 at 3.8 eV and 9.8 at 5.5 eV.", "Light of 589 nm lies above the direct gap, so the index there is the real part of a complex one, which we haven't tested and which can change fast with the wavelength. The mean index rises by 0.2927 from 656 to 486 nm, for an Abbe number of 7.1, which doesn't count, since the crystal absorbs at or near those wavelengths.", "Sunlight (AM1.5G) offers 24.7 mA/cm² above the band gap of 1.62 eV, of which a film 500 nm thick on a mirror, with no reflection at its front, absorbs 14.2. With only the radiative loss of a perfect absorber with that gap, a film's efficiency would be 17.2%.", "Spin–orbit coupling, which is left out, narrows the least direct gap by 0.20 eV, and may move the onsets by as much. The absorption at 589 nm could then be much stronger."]}, "run_times": {"this_property": ["HSE06 single point with band energies (10 atoms, 56 k-points, bands at 2 k-points): 43 s on 16 vCPUs (AMD EPYC).", "r²SCAN+rVV10 single point with independent-particle optics, 2 runs (10 atoms, 48 k-points): 36 s (1 k-point for the optics, 28 empty bands) and 6.5 min (72 empty bands) on 4 vCPUs (AMD EPYC).", "Together these used 40 vCPU-minutes."]}}